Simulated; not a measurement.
{"formula": "C12H4CoS12", "space_group": "P-1", "property": "electric field gradients and quadrupole couplings", "method": {"name": "r²SCAN+rVV10", "program": "dft", "known_error": "In our tests on 74 crystals, none a known magnet or with a U, 83 quadrupole couplings lay typically 10% from the measured ones, but small ones can be far off, and in four salts with nearly degenerate d orbitals Fe's Mössbauer splittings were mostly 1.6 to 3 times too large."}, "notes": ["The gradients are for atoms at rest. Vzz is the tensor's principal value of largest size. A coupling is the size of eQVzz/h, for the isotope's tabulated quadrupole moment Q (Stone, IAEA, INDC(NDS)-0833, 2021). A site's number counts its element's sites in the structure's order.", "The gradients are those of the magnetic state, whose order, uneven filling of the orbitals or slight distortion can give a site a gradient or an asymmetry that the structure's symmetry forbids. Where it makes a site's atoms differ, the largest is given. An NQR line leaves out the hyperfine field of that order, which would split it.", "Our tests had no ²H. Where water or a CH₃, NH₃ or NH₄ group turns, a measured coupling is an average, and can be far smaller.", "The remaining notes are on the crystal's structure and ground state.", "Without a U, r²SCAN+rVV10 can turn an insulating salt or complex with moments into a metal.", "r²SCAN+rVV10 can give a metal moments that are too large, or that the real one lacks, and can choose the wrong order."], "caution": "Some of these results are doubtful; see the notes after them.", "values": {"sites": {"Co": {"Vzz_1e21_V_per_m2": 2.49, "asymmetry": 0.84, "Vzz_axis": "at 58° to its shortest bond (to S)", "isotope": "59Co", "quadrupole_coupling_size_MHz": 25.3, "highest_NQR_line_MHz": 5.01}, "C1": {"Vzz_1e21_V_per_m2": -2.12, "asymmetry": 0.29}, "C2": {"Vzz_1e21_V_per_m2": 1.62, "asymmetry": 0.28}, "C3": {"Vzz_1e21_V_per_m2": 2.01, "asymmetry": 0.08}, "C4": {"Vzz_1e21_V_per_m2": 2.2, "asymmetry": 0.24}, "C5": {"Vzz_1e21_V_per_m2": -2.17, "asymmetry": 0.2}, "C6": {"Vzz_1e21_V_per_m2": -1.38, "asymmetry": 0.63}, "C7": {"Vzz_1e21_V_per_m2": -1.24, "asymmetry": 0.86}, "C8": {"Vzz_1e21_V_per_m2": -2.14, "asymmetry": 0.25}, "C9": {"Vzz_1e21_V_per_m2": -1.23, "asymmetry": 0.9}, "C10": {"Vzz_1e21_V_per_m2": 2.26, "asymmetry": 0.27}, "C11": {"Vzz_1e21_V_per_m2": -2.19, "asymmetry": 0.23}, "C12": {"Vzz_1e21_V_per_m2": 1.94, "asymmetry": 0.25}, "H1": {"Vzz_1e21_V_per_m2": 2.88, "asymmetry": 0.07, "isotope": "2H", "quadrupole_coupling_size_MHz": 0.199, "highest_NQR_line_MHz": 0.153}, "H2": {"Vzz_1e21_V_per_m2": 2.92, "asymmetry": 0.07, "isotope": "2H", "quadrupole_coupling_size_MHz": 0.202, "highest_NQR_line_MHz": 0.155}, "H3": {"Vzz_1e21_V_per_m2": 2.91, "asymmetry": 0.07, "isotope": "2H", "quadrupole_coupling_size_MHz": 0.201, "highest_NQR_line_MHz": 0.154}, "H4": {"Vzz_1e21_V_per_m2": 2.85, "asymmetry": 0.07, "isotope": "2H", "quadrupole_coupling_size_MHz": 0.197, "highest_NQR_line_MHz": 0.151}, "S1": {"Vzz_1e21_V_per_m2": 19.3, "asymmetry": 0.88, "isotope": "33S", "quadrupole_coupling_size_MHz": 32.3, "highest_NQR_line_MHz": 18.1}, "S2": {"Vzz_1e21_V_per_m2": 17.1, "asymmetry": 0.49, "isotope": "33S", "quadrupole_coupling_size_MHz": 28.7, "highest_NQR_line_MHz": 14.9}, "S3": {"Vzz_1e21_V_per_m2": 18.9, "asymmetry": 0.93, "isotope": "33S", "quadrupole_coupling_size_MHz": 31.7, "highest_NQR_line_MHz": 18.0}, "S4": {"Vzz_1e21_V_per_m2": 19.4, "asymmetry": 0.9, "isotope": "33S", "quadrupole_coupling_size_MHz": 32.5, "highest_NQR_line_MHz": 18.3}, "S5": {"Vzz_1e21_V_per_m2": 19.0, "asymmetry": 0.95, "isotope": "33S", "quadrupole_coupling_size_MHz": 31.9, "highest_NQR_line_MHz": 18.2}, "S6": {"Vzz_1e21_V_per_m2": 18.2, "asymmetry": 0.09, "isotope": "33S", "quadrupole_coupling_size_MHz": 30.6, "highest_NQR_line_MHz": 15.3}, "S7": {"Vzz_1e21_V_per_m2": 18.4, "asymmetry": 0.26, "isotope": "33S", "quadrupole_coupling_size_MHz": 30.9, "highest_NQR_line_MHz": 15.6}, "S8": {"Vzz_1e21_V_per_m2": 18.6, "asymmetry": 0.91, "isotope": "33S", "quadrupole_coupling_size_MHz": 31.3, "highest_NQR_line_MHz": 17.6}, "S9": {"Vzz_1e21_V_per_m2": 17.4, "asymmetry": 0.26, "isotope": "33S", "quadrupole_coupling_size_MHz": 29.3, "highest_NQR_line_MHz": 14.8}, "S10": {"Vzz_1e21_V_per_m2": 19.4, "asymmetry": 0.91, "isotope": "33S", "quadrupole_coupling_size_MHz": 32.5, "highest_NQR_line_MHz": 18.4}, "S11": {"Vzz_1e21_V_per_m2": 18.8, "asymmetry": 0.93, "isotope": "33S", "quadrupole_coupling_size_MHz": 31.5, "highest_NQR_line_MHz": 17.9}, "S12": {"Vzz_1e21_V_per_m2": 19.5, "asymmetry": 0.92, "isotope": "33S", "quadrupole_coupling_size_MHz": 32.8, "highest_NQR_line_MHz": 18.5}}}, "structure": {"cell": {"a": 7.657, "b": 10.79, "c": 11.657, "alpha": 66.27, "beta": 83.37, "gamma": 79.05}, "sites": [["Co", "2i", 0.2083, 0.0022, 0.0194], ["C", "2i", 0.0906, 0.3568, 0.1518], ["C", "2i", 0.1199, 0.081, 0.7452], ["C", "2i", 0.1152, 0.306, 0.3841], ["C", "2i", 0.1235, 0.2459, 0.5121], ["C", "2i", 0.1343, 0.4704, 0.1539], ["C", "2i", 0.1716, 0.1974, 0.7431], ["C", "2i", 0.3216, 0.7934, 0.2769], ["C", "2i", 0.3596, 0.5331, 0.8654], ["C", "2i", 0.364, 0.9139, 0.2742], ["C", "2i", 0.3793, 0.7461, 0.5056], ["C", "2i", 0.3996, 0.6492, 0.8642], ["C", "2i", 0.386, 0.6894, 0.6334], ["H", "2i", 0.0713, 0.3407, 0.0686], ["H", "2i", 0.1532, 0.5626, 0.0729], ["H", "2i", 0.336, 0.4441, 0.9485], ["H", "2i", 0.4111, 0.6707, 0.9459], ["S", "2i", 0.0655, 0.2227, 0.2943], ["S", "2i", 0.0884, 0.9465, 0.8861], ["S", "2i", 0.0794, 0.0813, 0.6011], ["S", "2i", 0.1629, 0.4714, 0.2981], ["S", "2i", 0.1842, 0.3304, 0.597], ["S", "2i", 0.2179, 0.211, 0.8771], ["S", "2i", 0.2646, 0.7837, 0.1434], ["S", "2i", 0.3273, 0.6574, 0.4218], ["S", "2i", 0.3601, 0.0556, 0.1377], ["S", "2i", 0.3441, 0.5233, 0.7227], ["S", "2i", 0.4164, 0.9125, 0.4155], ["S", "2i", 0.433, 0.7779, 0.7195]], "relaxed_in": "r²SCAN+rVV10", "starting_structure": "a measured one from the Crystallography Open Database"}, "ground_state": {"method": "r²SCAN+rVV10", "program": "dft", "energy_above_hull_meV_per_atom": 285, "magnetic_order": "antiferromagnetic"}, "notes_on_the_results": {"notes": ["By Löwdin's projections, Co's d orbitals hold 7.75 electrons, and dxy + dx²−y² − (dxz + dyz)/2 − dz² is 0.00, with z along the axis of Vzz. These counts move charge from anions to cations, so they compare only between sites with like neighbours, and to about 0.03 electron. A positive imbalance makes Vzz more positive, but uneven p orbitals, which aren't counted, often outweigh it.", "At C1, C2, C3, C4, C5, C6, C7, C8, C9, C10, C11, C12, H1, H2, H3, H4, S1, S2, S3, S4, S5, S6, S7, S8, S9, S10, S11 and S12, a coarser mesh of k-points may change the gradient by up to a quarter, or by 0.04 × 10²¹ V/m² where it is small.", "Where the asymmetry is near 1, Vzz's sign and axis say little."]}, "run_times": {"this_property": ["r²SCAN+rVV10 single point with electric field gradients, 2 runs (58 atoms, spin-polarised): 9.2 min (140 k-points) and 9.7 min (60 k-points) on 16 vCPUs.", "r²SCAN+rVV10 single point (58 atoms, 120 k-points, spin-polarised): 26 min on 16 vCPUs (Intel Xeon).", "Together these used 12 vCPU-hours."]}}